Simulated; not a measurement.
{"formula": "Ba3Cr2O8", "space_group": "R-3m", "property": "relaxed structure and ground state", "method": {"name": "revPBE", "program": "dft", "in_general": "The crystal is relaxed with density functional theory in a plane-wave PAW code, using revPBE, a GGA functional, with spin. DFT starts from a learned potential's guess (PET-MAD or PET-OMat) where that lies near the starting structure, and from the starting structure too where the guess goes far. A few collinear magnetic orders are tried wherever a moment survives, and the relaxation keeps the starting symmetry unless such an order lowers it. All this is at 0 K, for perfectly ordered crystals, without zero-point energy, spin–orbit coupling, a Hubbard U or long-range dispersion forces.", "caveats": ["The ground state's runs didn't search the filling of the open d or f shell, so a state of lower energy, perhaps with a gap, may have been missed."]}, "structure": {"cell": {"a": 5.881, "c": 21.677}, "sites": [["Ba", "3a", 0, 0, 0], ["Ba", "6c", 0, 0, 0.2072], ["Cr", "6c", 0, 0, 0.4068], ["O", "6c", 0, 0, 0.3285], ["O", "18h", 0.1593, 0.8407, 0.5663]], "relaxed_in": "revPBE", "starting_structure": "a measured one from the Crystallography Open Database", "before_relaxation": {"space_group": "R-3m", "cell": {"a": 5.745, "c": 21.388}, "sites": [["Ba", "3a", 0, 0, 0], ["Ba", "6c", 0, 0, 0.2059], ["Cr", "6c", 0, 0, 0.407], ["O", "6c", 0, 0, 0.3287], ["O", "18h", 0.1617, 0.8383, 0.5654]]}}, "values": {"volume_Å3_per_atom": 16.65, "density_g_per_cm3": 4.94, "formation_energy_eV_per_atom": -2.388, "band_gap_eV": 0.0, "magnetic_order": "ferromagnetic", "net_spin_moment_μB_per_formula_unit": 2.0, "largest_atomic_spin_moment_μB": 0.73}, "measured": ["Measured at an unlisted temperature: a = 5.745 Å and c = 21.388 Å (Aczel et al., Acta Crystallographica E, 2007; COD 2216715). The relaxed volume is 6.2% larger. In the measured cell, the relaxed fractional coordinates put every atom within 0.04 Å of its measured place."], "notes_on_the_results": {"notes": ["Relaxed Ba₃Cr₂O₈: space group R-3m, 13 atoms in the primitive cell, 16.65 Å³ per atom, 4.94 g/cm³", "Neighbours: Ba1 has 12 O (6 at 2.81 and 6 at 3.40 Å). Ba2 has 10 O (1 at 2.63, 3 at 2.92 and 6 at 2.99 Å). Cr has 4 O (1 at 1.70 and 3 at 1.72 Å) [CrO₄ tetrahedron]. O1 has 1 Cr at 1.70 Å and 4 Ba (1 at 2.63 and 3 at 3.40 Å). O2 has 1 Cr at 1.72 Å and 4 Ba (1 at 2.81, 1 at 2.92 and 2 at 2.99 Å). The shortest Ba–Cr distance is 3.58 Å and Ba–Ba 3.82 Å.", "Formation energy: −2.388 eV per atom, from bcc Ba (space group Im-3m), antiferromagnetic bcc Cr (space group Im-3m) and O₂ molecules.", "Magnetism: ferromagnetic, with a net moment of 2.00 μB per formula unit (μ₀M = 0.108 T). The moments within atomic spheres, whose radii are about 0.4 of each atom's shortest bond and so grow with it, are Cr 0.73 μB.", "This is the lowest state found from 18 collinear starts. On the structure relaxed from parallel spins, rougher runs with fewer k-points give the states these energies in meV per Cr, by the share of Cr–Cr pairs that are opposed: parallel, 0; none at 4.04 Å and all at 4.66 Å, +8.3; all at 4.04 Å and none at 4.66 Å, +9.2; all at 4.04 Å and all at 4.66 Å, +13.1. With the full k-points, and relaxed only where that promised a gain, the best other state lies 8.1 meV per Cr higher. The list leaves out further states, from +14.0 up.", "The Cr ions lie on a symmetry axis with their d level partly filled. Uniform strains that split it led to no clearly lower state, but no run started from a Jahn–Teller distortion that alternates from ion to ion. So revPBE could have missed a gap that needs such a distortion, or an order of the orbitals or charges.", "Band gap (revPBE): none, so it is a metal. The density of states at the Fermi level, averaged over about 0.1 eV, is 0.95 per eV per atom. Its spin polarisation is 100%, in favour of the majority spin. It is a half-metal: the minority spin has a gap of 3.53 eV, with the Fermi level 2.73 eV above the gap's lower edge."]}, "run_times": {"this_calculation": ["revPBE single point, 18 runs: from 2 s (13 atoms, 108 k-points, light settings) to 27 s (13 atoms, 108 k-points, spin-polarised, light settings) on 4 vCPUs (AMD EPYC), summing to 3.2 min.", "revPBE single point, 8 runs (spin-polarised): from 6 s (26 atoms, 64 k-points, light settings) to 47 s (26 atoms, 392 k-points) on 16 vCPUs (AMD EPYC), summing to 1.9 min.", "revPBE relaxation, 3 runs (13 atoms, spin-polarised): from 27 s (480 k-points, 2 steps) to 92 s (200 k-points, 9 steps) on 16 vCPUs (AMD EPYC), summing to 2.6 min.", "revPBE single point with band energies, 3 runs (13 atoms, 784 k-points, spin-polarised): from 10 s (bands at 42 k-points) to 15 s (bands at 151 k-points) on 16 vCPUs (AMD EPYC), summing to 37 s.", "Together these used 95 vCPU-minutes."]}}